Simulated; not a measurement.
{"formula": "Ba3NpO6", "space_group": "C2/m", "property": "refractive index and optical absorption", "method": {"name": "r²SCAN by independent particles, moved to HSE06's gap, without excitons, local fields, phonons or spin–orbit coupling", "program": "dft", "known_error": "We have no test on magnets, and in our tests on 54 other crystals with direct gaps over 1.2 eV, it missed the refractive index measured below the gap by 3% on average."}, "notes": ["In a magnet one shift for all transitions is crude, and those within an ion's own shell, which colour many such crystals, are missing. With Np, spin–orbit coupling could lower the edge by anything from almost nothing to about 1.2 eV, and no value from this spectrum is corrected for that. If p, d or f levels of Np form a band edge, spin–orbit coupling mixes them, which can brighten a weak or forbidden transition, though not one that parity forbids. r²SCAN misplaces the f levels of Np, so the transitions from or to them are unreliable.", "Spin–orbit coupling, which is left out, splits a partly filled f shell, and may change the gap and this spectrum markedly.", "The onsets share the error of HSE06's gap. We have no test on such magnets, and in our tests on four magnetic dioxides of actinides HSE06 missed the measured gap by 0.3 eV on average.", "The remaining notes are on the crystal's structure and ground state.", "A partly filled 5f shell has several states in r²SCAN, and a calculation can end in one that is up to 0.1 eV per atom above the lowest, with another gap and another ranking of the magnetic orders.", "The ground state's moments on neptunium are the spins alone, without the orbital moments that spin–orbit coupling brings. The real moments on neptunium, and their order, may be quite different, or they may vanish.", "r²SCAN puts the filled 5f levels of neptunium too high and the empty ones too low, so the real gap may be much wider than r²SCAN's, as it was by 1.5 to 2 eV in our tests of three dioxides.", "With spin–orbit coupling a gap in r²SCAN is usually too narrow, so it needn't be nearer the real one than the gap without.", "r²SCAN can choose the wrong magnetic order, or give one to a crystal that really has none."], "caution": "The crystal's structure or ground state is in some doubt; see the notes after the results.", "structure": {"cell": {"a": 10.884, "b": 6.303, "c": 6.45, "beta": 123.9}, "sites": [["Ba", "2a", 0, 0, 0], ["Ba", "4i", 0.2457, 0, 0.7265], ["Np", "2d", 0, 0.5, 0.5], ["O", "4i", 0.2885, 0, 0.177], ["O", "8j", 0.067, 0.2709, 0.3514]], "relaxed_in": "r²SCAN", "starting_structure": "a calculated one from the Alexandria database"}, "values": {"refractive_index_at_long_wavelengths": 1.95, "electronic_permittivity": 3.78, "refractive_index_at_589_nm": 1.98, "refractive_index_at_589_nm_by_polarisation": {"along b": 1.97, "at 5° from a": 1.98, "nearly perpendicular to the ab plane": 2.0}, "birefringence_at_long_wavelengths": 0.025, "birefringence_at_589_nm": 0.027, "abbe_number": 35, "onset_of_direct_absorption_at_1_per_μm_eV": 5.02, "onset_above_band_gap_eV": 0.92, "onset_of_direct_absorption_at_10_per_μm_eV": 5.23, "direct_absorption_at_589_nm_per_μm": 0, "efficiency_of_an_ideal_solar_cell_0.5_μm_thick_by_direct_absorption_percent": 0.0}, "ground_state": {"method": "r²SCAN", "program": "dft", "energy_above_hull_meV_per_atom": 10, "magnetic_order": "antiferromagnetic", "kind_of_order_is_decided_in_this_method": false}, "notes_on_the_results": {"notes": ["Every transition is moved up by 1.89 eV, which makes the least direct gap 4.16 eV, as in HSE06. The band gap in HSE06 is 4.10 eV, and without phonons nothing is absorbed between the two.", "The transition across r²SCAN's least direct gap is forbidden or nearly so: its Kane energy 2|p|²/m is under 0.01 eV. No transition at that point up to 3.0 eV higher has a mean Kane energy of 1 eV.", "Direct absorption that is under 1 per μm, but can still matter in a thick piece, begins at the least direct gap of 4.16 eV.", "The polarisations' onsets lie close together: their spread, from where one reaches 1 per μm to where all do, is 0.02 eV.", "Up to 11 eV, the mean ε₂, smoothed by 0.1 eV, has 5 peaks, of which the lowest in energy and the most prominent are 3.0 at 5.8 eV, 4.3 at 7.5 eV, 5.4 at 8.2 eV and 5.2 at 9.2 eV.", "The remaining notes are on the crystal's structure and ground state.", "The crystal lies 10 meV per atom above another structure of this formula, one from our own calculations in space group P2_1/c.", "The magnetic order is undecided, since the lowest states are too close to rank with confidence."]}, "run_times": {"this_property": ["HSE06 single point with band energies, 2 runs (20 atoms, 24 k-points, bands at 4 k-points, spin-polarised): 5.0 to 12 min each on 16 vCPUs (AMD EPYC).", "PBEsol+U single point, 2 runs (20 atoms, 12 k-points, spin-polarised): 9 to 14 s each on 4 vCPUs.", "PBEsol+U search for the lowest filling of the orbitals (20 atoms, 12 k-points, spin-polarised, light settings): 22 s on 4 vCPUs (AMD EPYC 9R45).", "r²SCAN single point with independent-particle optics, 2 runs (20 atoms, 108 k-points, spin-polarised): 76 s (1 k-point for the optics, 86 empty bands) and 30 min (127 empty bands, k·p interpolation between the k-points) on 16 vCPUs (AMD EPYC).", "Together these used 13 vCPU-hours."]}}